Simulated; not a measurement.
{"formula": "Y3C", "space_group": "Immm", "property": "phonon-limited electrical resistivity", "method": {"name": "An attempt at harmonic phonons and their coupling to the electrons by linear response in r²SCAN, without spin–orbit coupling, and then at the Boltzmann equation, whose result our own script scales to the converged plasma energy", "program": "dft", "known_error": "In our tests it gave 0.35 to 1.6 times the measured resistivities of 37 compounds, and typically 0.85 times."}, "notes": ["Spin fluctuations are left out, and if they are strong here they would add to the resistivity.", "The second relaxation and the linear response have no dispersion forces.", "The remaining notes are on the crystal's structure and ground state.", "r²SCAN+rVV10 can give a metal moments that are too large, or that the real one lacks, and can choose the wrong order."], "caution": "Some of these results are doubtful; see the notes after them.", "structure": {"cell": {"a": 3.63, "b": 5.02, "c": 11.316}, "sites": [["Y", "2a", 0, 0, 0], ["Y", "4i", 0, 0, 0.3515], ["C", "2d", 0.5, 0, 0.5]], "relaxed_in": "r²SCAN+rVV10", "starting_structure": "a calculated one from the Alexandria database"}, "values": {"resistivity_300K_microohm_cm": null}, "ground_state": {"method": "r²SCAN+rVV10", "program": "dft", "energy_above_hull_meV_per_atom": 51, "magnetic_order": "antiferromagnetic"}, "notes_on_the_results": {"notes": ["No value is given. The ground state has moments, which a run in PBEsol didn't keep, and this calculation is of the crystal without them.", "The run's numbers follow all the same. They may be far off.", "The DFT code relaxed the crystal again in r²SCAN, where its volume is 0.4% larger. Linear response gave its harmonic phonons and their coupling to the electrons, on a mesh that stands for a supercell 11 Å wide. The electrons' smearing of 0.4 eV, with which the phonons were calculated, can hide a weak charge-density wave. For the sums over the Fermi surface, the phonons and their coupling were interpolated onto a much denser mesh.", "By the Boltzmann equation, phonons give a perfect crystal 97.9 μΩ cm at 300 K, as the inverse of its mean conductivity. It is 53.8 along a, 136 along b and 213 along c.", "Carriers, in r²SCAN: a plasma energy of 2.65 eV, 1.34 states per eV per atom at the Fermi level, and a root mean square speed of 0.23 × 10⁶ m/s. The plasma energy is a root mean square over directions. It is 3.60 along a, 2.19 along b and 1.81 along c. The density of states is averaged over much less than 0.1 eV, and a mean over that range differs from it.", "Scattering: λ = 0.67, and λ_tr = 0.68 with each collision counted by how much it turns the current. Half of λ_tr comes from phonons under 16.0 meV. The lifetime, by Drude's formula, is 7.13 fs.", "In μΩ cm, the resistivity is 1207 λ_tr over the square of the plasma energy in eV, times 0.93 for how fully 300 K excites the phonons, and times 0.91 for the rest: the current favours the states that scatter least, and the bands change within kT of the Fermi level. With only the temperature and the phonons' excitation changed, as in Ziman's formula, it rises by 0.380% per K at 300 K, and falls to 14.7 μΩ cm at 77 K, where that formula errs high. Half of the resistivity at 77 K comes from phonons under 12.9 meV.", "The mean free path, weighted by the current, is 2.05 nm. That is so short that a real crystal's resistivity would begin to saturate, below this value. A square wire 8 nm wide along a, the best of three directions at right angles, would have 62.9 μΩ cm, if its walls scatter every electron diffusely. Wires in other directions may differ: in our two tests on cubic metals, they gave up to 7% more in NiAl, and about twice as much in ReO₃.", "By Drude's formula, the resistivity is scaled from the plasma energy on the Fermi surface's mesh to the converged one. The mean free path isn't scaled, and its change with the mesh isn't given. With an eighth of the points on the mesh for the Fermi surface, the resistivity comes out within 1%, and the wire's differs by under 1%. The full mesh's density of states is within 3% of the converged one. The phonons' own mesh wasn't refined. The phonons were calculated directly at none of the wavevectors that would double the primitive cell, so an instability there could be missed."]}, "run_times": {"this_property": ["r²SCAN single point (4 atoms, 96 k-points): 5 s on 4 vCPUs (Intel Xeon).", "r²SCAN relaxation (4 atoms, 432 k-points, 5 steps): 13 s on 4 vCPUs (Intel Xeon).", "r²SCAN relaxation (4 atoms, 1,944 k-points, 3 steps): 10 s on 16 vCPUs (AMD EPYC).", "r²SCAN DFPT electron–phonon coupling with its ground state, Boltzmann resistivity and Eliashberg equations (4 atoms, 405 k-points, 15-point q-mesh, 7,680-point fine k- and q-mesh): 2.0 h on 16 vCPUs (Intel Xeon).", "Together these used 31 vCPU-hours."]}}